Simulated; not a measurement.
{"formula": "C18H18O6Zn", "space_group": "C2", "property": "band gap", "method": {"name": "HSE06, without phonons or spin–orbit coupling, but for the values that name the coupling", "program": "dft", "known_error": ""}, "notes": ["HSE06's band edges were sought on its k-mesh, at points where the ground state's bands lie at or near their edges, and where its own levels pointed to a narrower gap. So a place that symmetry doesn't fix is usually taken from those bands, and is only rough.", "Coordinates of k are in the reciprocal axes of the conventional cell."], "structure": {"cell": {"a": 11.588, "b": 5.022, "c": 13.763, "beta": 101.04}, "sites": [["Zn", "2a", 0, 0.0258, 0], ["H", "4c", -0.0088, 0.3885, 0.6243], ["H", "4c", 0.0437, 0.4681, 0.913], ["H", "4c", 0.0779, 0.9905, 0.3324], ["H", "4c", 0.0792, 0.3597, 0.2287], ["H", "4c", 0.0925, 0.7213, 0.7411], ["H", "4c", 0.1046, 0.0969, 0.5309], ["H", "4c", 0.1677, 0.3149, 0.9442], ["H", "4c", 0.1806, 0.6508, 0.4486], ["H", "4c", 0.1935, -0.019, 0.8464], ["C", "4c", 0.0859, 0.4089, 0.6344], ["C", "4c", 0.1467, 0.7062, 0.105], ["C", "4c", 0.143, 0.5985, 0.6996], ["C", "4c", 0.1492, 0.2468, 0.5812], ["C", "4c", 0.1714, 0.3365, 0.2246], ["C", "4c", 0.1726, 0.9684, 0.3426], ["C", "4c", 0.2162, 0.4971, 0.1632], ["C", "4c", 0.2297, 0.7766, 0.407], ["C", "4c", 0.2349, 0.1329, 0.2885], ["O", "4c", 0.0387, 0.7463, 0.1112], ["O", "4c", 0.0803, 0.2927, 0.929], ["O", "4c", 0.1923, 0.8494, 0.0472]], "relaxed_in": "r²SCAN+rVV10", "starting_structure": "a measured one from the Crystallography Open Database"}, "values": {"band_gap_eV": 3.64, "gap_type": "indirect", "valence_top_at": "near k = (0, 0.56, 0)", "conduction_bottom_at": "near k = (0.56, 0, 0.29)", "least_direct_gap_eV": 3.88, "least_direct_gap_at": "near k = (1, 0.4, 0)", "band_gap_with_spin_orbit_eV": 3.64}, "ground_state": {"method": "r²SCAN+rVV10", "program": "dft", "energy_above_hull_meV_per_atom": 153, "band_gap_eV": 2.93, "magnetic_order": "none"}, "notes_on_the_results": {"notes": ["Spin–orbit coupling doesn't change the gap in r²SCAN on this structure, and so is taken not to change HSE06's.", "The remaining notes are on the crystal's structure and ground state.", "Its volume ends 8% smaller than in the measured structure from which it began. The calculation leaves out thermal and zero-point expansion."]}, "run_times": {"this_property": ["HSE06 single point with band energies (43 atoms, 24 k-points, bands at 6 k-points): 42 s on 16 vCPUs (AMD EPYC).", "r²SCAN single point (43 atoms, 24 k-points): 21 s on 4 vCPUs (AMD EPYC).", "r²SCAN single point (43 atoms, 120 k-points): 16 s on 16 vCPUs (AMD EPYC).", "r²SCAN single point with band energies, 2 runs (43 atoms, 24 k-points): 16 s (bands at 64 k-points) and 17 s (bands at 44 k-points) on 16 vCPUs (AMD EPYC).", "r²SCAN+SOC single point with band energies (43 atoms, 24 k-points, with a search for the band edges over many further k-points): 68 s on 16 vCPUs (AMD EPYC).", "Together these used 44 vCPU-minutes.", "Of these, the runs added for a study of the band edges with spin–orbit coupling (methods run: r²SCAN, r²SCAN+SOC) used 33 vCPU-minutes.", "A calculation may also rest on runs that weren't added for it."]}}